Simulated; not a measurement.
{"formula": "RaMnF5", "space_group": "P2_12_12_1", "property": "Bader charges", "method": {"name": "r²SCAN+U (U = 1.7 eV on Mn), with Bader's analysis of the density", "program": "our DFT code", "known_error": "In our tests on over 100 crystals, our DFT code's and VASP's mean charges of an element differed by 0.01 e in the median, and by about 0.3 e at most, in perchlorates, where our DFT code's match a calculation with all the electrons."}, "notes": ["Sites are numbered by element in the order of the structure's list, and are given only where an element's atoms differ by 0.05 e or more.", "A Bader charge is not an oxidation state: in a salt it's usually smaller, and in an alloy it also counts how the atoms share the space.", "Our own script averages the atoms' charges, and gives any maximum of the density on a bond between two like atoms of a non-metal or metalloid to those atoms.", "The values leave out spin–orbit coupling.", "The remaining notes are on the crystal's structure and ground state.", "Rough estimates, from structures that learned potentials relaxed, put some other structures of this formula higher, and DFT didn't calculate them.", "Nearly all the compounds of Ra from which the hull is built are copies of like elements' compounds, so a missing competing phase is likelier than usual.", "In our tests on five chlorides and bromides, the gap in r²SCAN with a U was up to 1.5 eV too narrow. We have tested no fluoride, whose gap may be several eV too narrow.", "r²SCAN+U can choose the wrong magnetic order, or give one to a crystal that really has none."], "caution": "The crystal's structure or ground state is in some doubt; see the notes after the results.", "structure": {"cell": {"a": 4.925, "b": 5.933, "c": 14.403}, "sites": [["Ra", "4a", 0.2337, 0.1352, 0.1605], ["Mn", "4a", 0.1577, 0.1212, 0.4161], ["F", "4a", 0.0037, 0.895, 0.4859], ["F", "4a", 0.0529, 0.8717, 0.0001], ["F", "4a", 0.1412, 0.6254, 0.1632], ["F", "4a", 0.1965, 0.119, 0.8245], ["F", "4a", 0.2066, 0.6422, 0.8441]], "relaxed_in": "r²SCAN+U (U = 1.7 eV on Mn)", "starting_structure": "a guess, made by putting other elements into another crystal's structure, with its cell estimated from like compounds, by learned potentials and a fit to DFT's volumes"}, "values": {"mean_charges_e": {"Ra": 1.8, "Mn": 2.03, "F": -0.76}, "charges_of_unlike_sites_e": {"F1": -0.73, "F2": -0.75, "F3": -0.75, "F4": -0.83, "F5": -0.76}, "mean_basin_volumes_Å3": {"Ra": 26.7, "Mn": 7.6, "F": 14.2}}, "ground_state": {"method": "r²SCAN+U", "program": "our DFT code", "energy_above_hull_meV_per_atom": 0, "magnetic_order": "ferromagnetic", "kind_of_order_is_decided_in_this_method": false}, "notes_on_the_results": {"notes": ["The remaining notes are on the crystal's structure and ground state.", "The magnetic order is undecided, since the lowest states are too close to rank with confidence.", "The gap depends on the order: in r²SCAN+U and on the same k-points, another state, with opposed spins and no net moment, has a gap that is 0.09 eV wider."]}, "run_times": {"this_property": ["Our DFT code, r²SCAN+U single point with Bader charges (28 atoms, 100 k-points, spin-polarised): 2.7 min on 16 vCPUs (Intel Xeon)."]}}